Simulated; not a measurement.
{"formula": "Zr6Zn5In", "space_group": "Immm", "property": "relaxed structure and formation energy", "method": {"name": "r²SCAN", "program": "dft", "known_error": "On alloys and other crystals with few anions or none in our tests, it missed measured formation enthalpies by 0.05 eV per atom and volumes by 1.5% on average. Its competing phases and elements may have used any of our builds. Put on one zero, their energies agreed within 0.13 meV per atom in nine of ten, but about one magnetic run in fifty ended in another state."}, "notes": ["DFT took every step of the relaxation. No distortion of lower symmetry was looked for, except any that an order of spins or orbitals brings, so the crystal may be unstable against one.", "The hull is built from a list of measured and predicted phases of these elements, in the same method. Most of those were relaxed by a learned potential and then loosely by DFT, which in a few left the potential's cell as it was.", "In our tests the cohesive energies of 22 transition metals missed by 0.4 eV per atom on average, and a compound carries its elements' errors in proportion.", "The states at the Fermi level are averaged over about 0.1 eV.", "A label such as Zr1 counts that element's sites, in the structure's order.", "The formation energy is relative to ω-Zr (lower in r²SCAN than its usual form), hcp Zn and tetragonal In.", "Our list of phases has no other structure of this formula, so none was compared."], "structure": {"cell": {"a": 4.687, "b": 6.929, "c": 14.056}, "sites": [["Zr", "4g", 0, 0.2363, 0], ["Zr", "8l", 0, 0.2565, 0.3297], ["Zn", "2b", 0, 0.5, 0.5], ["Zn", "4i", 0, 0, 0.1691], ["Zn", "4j", 0.5, 0, 0.3373], ["In", "2c", 0.5, 0.5, 0]], "relaxed_in": "r²SCAN", "before_relaxation": {"source": "a calculated one from the Alexandria database", "space_group": "Immm", "cell": {"a": 4.694, "b": 7.022, "c": 14.075}, "sites": [["Zr", "4g", 0, 0.2354, 0], ["Zr", "8l", 0, 0.2569, 0.3299], ["Zn", "2b", 0, 0.5, 0.5], ["Zn", "4i", 0, 0, 0.1697], ["Zn", "4j", 0.5, 0, 0.3375], ["In", "2c", 0.5, 0.5, 0]]}}, "values": {"formation_energy_eV_per_atom": -0.303, "energy_above_hull_meV_per_atom": 41, "cohesive_energy_eV_per_atom": 3.96, "band_gap_eV": 0.0, "states_at_fermi_level_per_eV_per_atom": 0.51, "unenhanced_sommerfeld_coefficient_mJ_per_K2_per_mol_of_atoms": 1.21, "density_g_per_cm3": 7.19, "volume_Å3_per_atom": 19.02, "magnetic_order": "none", "dimensions_of_bonding": 3, "is_polar": false, "nearest_neighbours_Å": {"Zr–Zn": 2.86, "Zr–In": 2.97}, "neighbours": {"Zr1": "6 Zn (2 at 2.86, 2 at 2.89 and 2 at 2.93 Å), 2 In at 2.97 Å and 6 Zr (1 at 3.27, 4 at 3.35 and 1 at 3.65 Å)", "Zr2": "7 Zn at 2.87 to 2.94 Å, 1 In at 2.98 Å and 6 Zr at 3.24 to 3.55 Å", "Zn1": "8 Zr (4 at 2.86 and 4 at 2.93 Å), 4 Zn at 3.34 Å and 2 In at 3.46 Å", "Zn2": "8 Zr (2 at 2.87 and 6 at 2.89 Å) and 4 Zn (2 at 3.33 and 2 at 3.34 Å)", "Zn3": "8 Zr (2 at 2.89, 2 at 2.93 and 4 at 2.94 Å), 2 In at 3.27 Å and 2 Zn at 3.33 Å", "In": "8 Zr (4 at 2.97 and 4 at 2.98 Å) and 6 Zn (4 at 3.27 and 2 at 3.46 Å)"}, "lowest_mixture_of_other_formulas": [{"formula": "ZrZn", "space_group": "Pm-3m", "share_of_atoms": 0.667, "formation_energy_eV_per_atom": -0.322, "structure_is_from": "the Materials Project"}, {"formula": "Zr5ZnIn3", "space_group": "P6_3/mcm", "share_of_atoms": 0.25, "formation_energy_eV_per_atom": -0.392, "structure_is_by_analogy": true}, {"formula": "ZrZn2", "space_group": "Fd-3m", "share_of_atoms": 0.083, "formation_energy_eV_per_atom": -0.374, "structure_is_from": "the Materials Project"}], "energy_above_that_mixture_meV_per_atom": 41}, "notes_on_the_results": {"notes": ["No lower state came from starting with parallel spins."]}, "run_times": {"relaxation_and_ground_state": ["The learned potential PET-MAD, first guess at the structure, which DFT may not use (12 atoms): 16 s on 4 vCPUs (AMD EPYC).", "r²SCAN single point, 13 runs (12 atoms): from 8 s (135 k-points, light settings) to 33 s (135 k-points, spin-polarised, light settings) on 4 vCPUs (AMD EPYC), summing to 3.8 min.", "r²SCAN single point, 4 runs: from 9 s (12 atoms, 432 k-points) to 13 s (24 atoms, 72 k-points, spin-polarised, light settings) on 16 vCPUs (AMD EPYC), summing to 44 s.", "r²SCAN relaxation, 2 runs (12 atoms, 7 steps): 13 s (192 k-points) and 16 s (160 k-points) on 16 vCPUs (AMD EPYC).", "r²SCAN relaxation (12 atoms, 64 k-points, 5 steps): 18 s on 4 vCPUs (AMD EPYC).", "r²SCAN single point with band energies (12 atoms, 192 k-points, bands at 175 k-points): 11 s on 16 vCPUs (AMD EPYC).", "Together these used 40 vCPU-minutes."]}}